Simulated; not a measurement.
{"formula": "TeSeI2", "space_group": "Cm", "property": "effective masses", "method": {"name": "r²SCAN+rVV10 without spin–orbit coupling or phonons, as the bare bands' conductivity masses, averaged over each edge's carriers at 300 K", "program": "The DFT code and BoltzTraP2 26.3.1", "known_error": "In our tests against HSE06 with spin–orbit coupling, r²SCAN's mean masses were 8% off for the electrons of 12 semiconductors and 13% off for the holes of nine, which were mostly too light."}, "notes": ["A carrier's mass is the harmonic mean over directions.", "The distance to the next band is the least at one k-point, among the states within 0.1 eV of the edge.", "Spin–orbit coupling on its heavy atoms can change the masses markedly.", "Coordinates of k are in the reciprocal axes of the conventional cell.", "The remaining notes are on the crystal's structure and ground state.", "The ground state's two gaps alone don't show whether spin–orbit coupling has inverted the bands.", "With spin–orbit coupling a gap in r²SCAN+rVV10 is usually too narrow, unless the bands are inverted, so it needn't be nearer the real one than the gap without."], "caution": "The crystal's structure or ground state is in some doubt; see the notes after the results.", "structure": {"cell": {"a": 12.516, "b": 3.999, "c": 6.455, "beta": 112.59}, "sites": [["Te", "2a", 0, 0, 0], ["Se", "2a", 0.4207, 0, 0.7112], ["I", "2a", 0.6359, 0, 0.4054], ["I", "2a", 0.8216, 0, 0.1676]], "relaxed_in": "r²SCAN+rVV10", "starting_structure": "a calculated one from the Alexandria database"}, "values": {"electron_mass_mₑ": 0.35, "electron_masses_by_direction_mₑ": {"along b": 0.2, "at 14° from the normal to the ab plane": 0.35, "at 14° from a": 1.3}, "electron_density_of_states_mass_mₑ": 0.42, "effective_density_of_conduction_states_at_300_K_per_cm3": 6.7e+18, "conduction_bottom_at": "zone-boundary point k = (1, 0, 0)", "distance_to_the_next_conduction_band_eV": 0.87, "hole_mass_mₑ": 0.58, "hole_masses_by_direction_mₑ": {"at 12° from [10−1]": 0.24, "along b": 1.8, "at 26° from [101]": 2.4}, "hole_density_of_states_mass_mₑ": 1.8, "effective_density_of_valence_states_at_300_K_per_cm3": 5.9e+19, "valence_top_at": "near k = (0, 0.14, 0)", "distance_to_the_next_valence_band_eV": 0.65}, "ground_state": {"method": "r²SCAN+rVV10", "program": "dft", "energy_above_hull_meV_per_atom": 72, "magnetic_order": "none"}, "notes_on_the_results": {"notes": ["The remaining notes are on the crystal's structure and ground state.", "The crystal's relaxation moved far from the starting structure.", "In r²SCAN+rVV10, a gap as narrow as this crystal's is often half the real one, or less."]}, "run_times": {"this_property": ["r²SCAN+rVV10 single point with band energies, 2 runs (4 atoms, 160 k-points): 14 s (bands at 1 k-point) and 31 s (bands at 112 k-points) on 4 vCPUs (Intel Xeon).", "r²SCAN+rVV10 single point with band energies, 4 runs (4 atoms, 160 k-points): from 9 s (bands at 265 k-points) to 18 s (bands at 320 k-points) on 16 vCPUs (Intel Xeon), summing to 46 s.", "BoltzTraP2, band interpolation and Boltzmann transport (4 atoms, 2 bands, 631 irreducible k-points): 8 s on 4 vCPUs (Intel Xeon).", "Together these used 16 vCPU-minutes."]}}